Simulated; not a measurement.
{"material": "amorphous Zr₈₅Hf₁₅ oxide", "family": "optical oxide films and glasses", "design": {"base": "Zr", "second": "Hf", "second_percent": 15, "third": null, "third_percent": 0, "fourth": null, "fourth_percent": 0}, "nominal_atomic_percent": {"Hf": 5.0, "O": 66.67, "Zr": 28.33}, "method": "One cell of this glass, which learned potentials quenched from the melt and DFT then relaxed. One cell's values scatter about the glass's. Springs kept the hot anions from pairing. So fast a quench leaves more disorder than a real glass has, and the composition may really crystallise or unmix. VASP then calculated the cells in r²SCAN+rVV10 at one k-point, without spin. A cell counts as relaxed if no force is over 0.15 eV/Å. A learned potential proposes how the ions follow a strain or a field, and directions in which it slides are pinned. That can leave one cell's modulus a fifth too high. The moduli are Voigt's averages, an upper bound. Neighbours are counted within 1.32 times the cation's usual distance to its three nearest anions, and their means are over the cations. The mean bond length averages each kind of bond's median. The formation energy is from the elements' crystals and molecules, whose runs had their own cutoff and k-meshes, with no correction. The electrons' responses are plain r²SCAN's. The spectrum is of independent electrons on a finer mesh, with the empty bands raised by HSE06's shift. Tauc's line is fitted where α is 30,000 to 200,000 per cm, and no gap is given where it ends well below the cells' lowest transitions. The index is at 633 nm, from ε∞ in a finite field, with that spectrum's dispersion.", "check_against_measurements": {"summary": "Against measurements on dense films and bulk glasses of oxides and oxynitrides, this method's mean error, and its root-mean-square error in a change, were: density 1% low and 5% (45 cases); Young's modulus 18% low and 21% (29 cases); index 1% high and 3% (34 cases); dielectric constant κ 3% low and 37% (76 cases); Tauc gap 13% low and 23% (31 cases, and 1 with no value). Over amorphous materials of all sorts, they were 1% high and 2% for 50 bond lengths, and 1% high and 13% for 53 coordination numbers. No formation energy or thermal conductivity was compared.", "properties": {"density": {"bar": "met", "least_change_taken_as_resolved": "12%"}, "Young's modulus": {"bar": "missed, with an error in a change of 21% (23% among films), against a bar of 11% and 64% for predicting no change", "least_change_taken_as_resolved": "26%"}, "refractive index": {"bar": "missed, with an error in a change of 4.1% among films, against a bar of 3.5% and 19% for predicting no change", "least_change_taken_as_resolved": "7%"}, "dielectric constant κ": {"bar": "missed, with an error in a change of 37% (45% among films), against a bar of 15% and 90% for predicting no change", "least_change_taken_as_resolved": "57%"}, "Tauc gap": {"bar": "missed, with an error in a change of 23%, against a bar of 9% and 39% for predicting no change", "least_change_taken_as_resolved": "26%"}, "mean bond length": {"bar": "missed, with an error in a change of 2.7% among films, against a bar of 2% and 22% for predicting no change", "least_change_taken_as_resolved": "4%"}, "mean coordination number": {"bar": "missed, with an error in a change of 13% (15% among films), against a bar of 10% and 69% for predicting no change", "least_change_taken_as_resolved": "17%"}}}, "known_limit": "In the comparison with measurements, five of nine films with much La or Zr had a calculated κ of 1.6 to 1.8 times the measured one, though two of LaLuO₃ had a third too little. So a rise in κ that comes from adding either may not be real.", "atoms_in_the_cell": {"Hf": 5, "O": 66, "Zr": 28}, "density_g_per_cm3": 6.367, "youngs_modulus_gpa": 160.607, "mean_coordination": 6.788, "mean_bond_length_angstrom": 2.14, "formation_energy_ev_per_atom": -3.688, "static_dielectric_constant": 24.597, "refractive_index": 2.225, "tauc_gap_ev": 5.011, "bulk_modulus_gpa": 126.438, "shear_modulus_gpa": 62.333, "electronic_dielectric_constant": 4.779, "hse06_gap_between_levels_at_gamma_ev": 4.866, "failures": [], "structure_from_the_learned_potential": {"cubic_cell_side_angstrom": 10.586, "positions_angstrom": {"Hf": [[1.877, 3.638, 0.617], [5.85, 9.358, 1.102], [5.29, 2.805, 5.668], [7.173, 4.73, 3.559], [8.332, 0.425, 6.214]], "O": [[4.272, 6.784, 0.56], [3.74, 7.804, 8.121], [7.037, 7.668, 1.269], [0.998, 4.043, 4.617], [6.084, 2.947, 3.563], [1.784, 6.487, 2.771], [3.211, 10.149, 7.294], [4.212, 1.226, 4.939], [4.302, 7.703, 4.315], [5.423, 1.008, 9.453], [1.799, 5.646, 7.9], [3.982, 9.32, 1.816], [6.819, 0.066, 7.614], [5.477, 0.722, 2.342], [1.606, 7.717, 9.783], [0.397, 3.502, 7.184], [9.3, 7.487, 8.09], [9.215, 4.455, 4.014], [10.446, 3.976, 9.751], [3.37, 10.022, 9.855], [10.341, 8.034, 4.239], [5.466, 5.641, 2.858], [8.593, 2.317, 2.267], [10.123, 10.127, 5.723], [7.236, 6.216, 9.576], [4.07, 4.311, 4.977], [1.739, 5.618, 0.319], [7.118, 4.098, 5.677], [1.056, 0.698, 7.708], [7.951, 8.885, 5.904], [7.696, 4.873, 1.615], [0.124, 3.759, 1.757], [9.434, 8.547, 0.96], [9.037, 10.125, 3.051], [6.447, 9.223, 3.33], [1.222, 8.369, 6.967], [10.176, 5.974, 6.04], [9.307, 1.712, 10.32], [1.24, 9.134, 2.049], [2.459, 9.643, 4.808], [6.805, 0.995, 5.069], [7.208, 3.103, 9.901], [1.074, 1.34, 4.6], [0.702, 10.145, 10.296], [9.158, 2.056, 5.007], [6.148, 8.877, 9.733], [7.461, 0.107, 0.958], [8.661, 4.727, 7.818], [3.578, 2.013, 0.631], [5.104, 5.153, 9.273], [3.024, 3.971, 9.536], [5.063, 9.168, 6.167], [3.148, 2.705, 6.752], [8.747, 9.932, 9.438], [6.054, 6.498, 6.641], [5.635, 3.229, 7.622], [2.977, 0.859, 2.787], [8.812, 1.772, 7.699], [5.261, 3.774, 0.961], [0.41, 0.97, 2.17], [7.64, 6.705, 4.093], [9.788, 6.524, 2.351], [2.382, 6.28, 5.315], [1.366, 1.883, 10.332], [2.91, 3.992, 2.418], [9.814, 6.444, 10.298]], "Zr": [[9.892, 8.146, 6.262], [7.502, 1.046, 9.311], [3.569, 5.815, 3.543], [8.327, 7.937, 9.855], [9.643, 10.584, 0.866], [4.835, 3.006, 9.714], [7.316, 0.974, 3.103], [1.777, 9.437, 8.716], [10.463, 2.609, 3.421], [10.396, 5.68, 8.52], [8.468, 8.069, 2.787], [5.03, 9.796, 8.294], [3.144, 8.091, 6.162], [3.173, 6.2, 9.515], [5.952, 5.744, 0.61], [2.377, 0.208, 0.911], [6.647, 5.079, 7.879], [2.136, 4.409, 6.302], [2.363, 0.973, 6.099], [9.216, 3.855, 6.041], [0.729, 7.266, 1.052], [0.224, 5.951, 4.0], [4.31, 2.53, 2.457], [0.598, 10.051, 3.771], [0.11, 2.101, 8.762], [8.887, 3.625, 0.561], [6.315, 7.871, 5.25], [4.26, 10.015, 3.703]]}}, "structure_relaxed_by_dft": {"cubic_cell_side_angstrom": 10.55, "positions_angstrom": {"Hf": [[1.854, 3.594, 0.571], [5.823, 9.389, 1.112], [5.295, 2.76, 5.666], [7.182, 4.701, 3.56], [8.282, 0.445, 6.179]], "O": [[4.195, 6.711, 0.618], [3.694, 7.774, 8.122], [6.988, 7.666, 1.269], [1.027, 4.033, 4.536], [6.062, 2.945, 3.569], [1.773, 6.479, 2.707], [3.201, 10.12, 7.286], [4.172, 1.239, 4.879], [4.303, 7.666, 4.316], [5.406, 0.974, 9.511], [1.907, 5.572, 7.811], [3.973, 9.289, 1.838], [6.775, 0.116, 7.592], [5.455, 0.738, 2.32], [1.317, 7.537, 9.544], [0.481, 3.353, 7.044], [9.306, 7.513, 8.13], [9.207, 4.466, 4.025], [0.01, 3.96, 9.641], [3.353, 9.897, 9.848], [10.301, 8.033, 4.229], [5.488, 5.643, 2.878], [8.542, 2.411, 2.233], [10.072, 10.1, 5.726], [7.183, 6.206, 9.554], [4.065, 4.277, 4.931], [1.714, 5.596, 0.259], [7.118, 4.068, 5.704], [1.022, 0.607, 7.701], [7.887, 8.866, 5.904], [7.675, 4.9, 1.62], [0.115, 3.788, 1.713], [9.375, 8.527, 0.938], [9.004, 10.123, 3.04], [6.421, 9.205, 3.298], [1.206, 8.316, 6.912], [10.172, 5.955, 6.038], [9.272, 1.793, 10.284], [1.219, 9.082, 2.049], [2.447, 9.606, 4.809], [6.736, 0.995, 5.05], [7.187, 3.203, 9.804], [1.045, 1.346, 4.594], [0.707, 10.028, 10.29], [9.08, 2.048, 4.939], [6.156, 8.843, 9.704], [7.442, 0.164, 0.968], [8.737, 4.766, 7.842], [3.529, 2.003, 0.657], [5.084, 5.125, 9.259], [3.023, 3.93, 9.497], [5.033, 9.134, 6.147], [3.204, 2.658, 6.733], [8.705, 9.966, 9.408], [6.067, 6.442, 6.677], [5.637, 3.161, 7.628], [2.934, 0.828, 2.803], [8.775, 1.829, 7.634], [5.259, 3.736, 1.001], [0.411, 0.992, 2.145], [7.636, 6.685, 4.106], [9.752, 6.528, 2.361], [2.355, 6.253, 5.224], [1.364, 1.813, 10.264], [2.897, 4.006, 2.367], [9.649, 6.255, 10.369]], "Zr": [[9.818, 8.119, 6.246], [7.473, 1.11, 9.272], [3.559, 5.801, 3.466], [8.236, 7.923, 9.837], [9.603, 0.032, 0.836], [4.825, 2.979, 9.722], [7.304, 1.054, 3.073], [1.752, 9.362, 8.678], [10.414, 2.622, 3.4], [10.514, 5.804, 8.587], [8.416, 8.07, 2.785], [5.013, 9.753, 8.273], [3.115, 8.039, 6.136], [3.197, 6.134, 9.467], [5.924, 5.72, 0.647], [2.366, 0.19, 0.916], [6.698, 4.979, 7.905], [2.187, 4.358, 6.22], [2.326, 0.968, 6.093], [9.229, 3.86, 6.066], [0.678, 7.223, 1.045], [0.248, 5.949, 3.996], [4.252, 2.499, 2.507], [0.592, 10.022, 3.752], [0.111, 2.082, 8.695], [8.922, 3.781, 0.491], [6.278, 7.784, 5.264], [4.279, 9.973, 3.735]]}}, "run_times": ["melt and quench on the learned potential PET-MAD-S 1.6 (with VASP's single points, to correct its pressure), 6 runs (99 atoms): 5,171 to 7,827 s each on 4 vCPUs (AMD EPYC).", "r²SCAN+rVV10 relaxation in VASP, 6 runs (99 atoms): 282 to 1,756 s each on 16 vCPUs (AMD EPYC).", "r²SCAN response to a field in VASP, 4 runs (99 atoms): 1,074 to 2,651 s each on 16 vCPUs (AMD EPYC, Intel Xeon).", "r²SCAN+rVV10 force constants in VASP, 4 runs (99 atoms): 625 to 764 s each on 16 vCPUs (AMD EPYC).", "r²SCAN+rVV10 elastic constants in VASP, 6 runs (99 atoms): 776 to 1,337 s each on 16 vCPUs (AMD EPYC, Intel Xeon).", "HSE06 levels in VASP, 4 runs (99 atoms): 292 to 373 s each on 16 vCPUs (AMD EPYC).", "r²SCAN optical spectrum in VASP, 4 runs (99 atoms): 613 to 1,039 s each on 16 vCPUs (AMD EPYC)."]}